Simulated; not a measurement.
{"formula": "PaZrN3", "space_group": "C2/m", "property": "refractive index and optical absorption", "method": {"name": "r²SCAN by independent particles, moved to HSE06's gap, without excitons, local fields, phonons or spin–orbit coupling", "program": "dft", "known_error": "In our tests on 54 crystals with direct gaps over 1.2 eV, it missed the refractive index measured below the gap by 3% on average, while Abbe numbers were about a quarter too high, and absorption near the edge was often only half the measured."}, "notes": ["If p, d or f levels of Pa form a band edge, spin–orbit coupling mixes them, which can brighten a weak or forbidden transition, though not one that parity forbids, and can shrink the spread between polarisations. r²SCAN misplaces the f levels of Pa, so the transitions from or to them are unreliable.", "The onsets share the error of HSE06's gap. In our three tests on gaps that end in an empty f level, HSE06 without spin–orbit coupling lay 0 to 1.1 eV above the measured optical gap.", "The remaining notes are on the crystal's structure and ground state.", "Few compounds of Pa have been made, so a missing competing phase is likelier than usual.", "The gap in r²SCAN is typically 20 to 30% too narrow, by our tests."], "values": {"refractive_index_at_long_wavelengths": 3.05, "electronic_permittivity": 9.3, "refractive_index_at_589_nm": 3.33, "refractive_index_at_589_nm_by_polarisation": {"at 7° from a": 3.19, "nearly perpendicular to the ab plane": 3.33, "along b": 3.47}, "birefringence_at_long_wavelengths": 0.223, "birefringence_at_589_nm": 0.282, "abbe_number": null, "onset_of_direct_absorption_at_1_per_μm_eV": 2.67, "onset_above_band_gap_eV": 0.43, "onset_of_direct_absorption_at_10_per_μm_eV": 2.98, "direct_absorption_at_589_nm_per_μm": 0, "efficiency_of_an_ideal_solar_cell_0.5_μm_thick_by_direct_absorption_percent": 8.4}, "structure": {"cell": {"a": 13.002, "b": 3.622, "c": 6.313, "beta": 117.77}, "sites": [["Pa", "4i", 0.1329, 0, 0.2846], ["Zr", "4i", 0.3818, 0, 0.207], ["N", "4i", 0.0641, 0, 0.8866], ["N", "4i", 0.2649, 0, 0.7887], ["N", "4i", 0.4145, 0, 0.5745]], "relaxed_in": "r²SCAN", "starting_structure": "a calculated one from the Alexandria database"}, "ground_state": {"method": "r²SCAN", "program": "dft", "energy_above_hull_meV_per_atom": 34, "magnetic_order": "none"}, "notes_on_the_results": {"notes": ["Every transition is moved up by 0.69 eV, which makes the least direct gap 2.50 eV, as in HSE06. The band gap in HSE06 is 2.24 eV, and without phonons nothing is absorbed between the two.", "The transition across r²SCAN's least direct gap, at Γ, is forbidden or nearly so: its Kane energy 2|p|²/m is under 0.01 eV. The first transition at that point whose mean Kane energy is 1 eV or more lies 1.44 eV higher.", "Some polarisation reaches 1 per μm at 2.55 eV, and at 2.81 eV all of them do, a spread of 0.26 eV. The first polarisation lies perpendicular to the ab plane and the last along b, 90° apart.", "Up to 10 eV, the mean ε₂, smoothed by 0.1 eV, has peaks of 12 at 4.4 eV and 7.6 at 8.8 eV.", "The mean index rises by 0.3238 from 656 to 486 nm, for an Abbe number of 7.2, which doesn't count, since the crystal absorbs at or near those wavelengths.", "Sunlight (AM1.5G) offers 10.0 mA/cm² above the band gap of 2.24 eV, of which a film 500 nm thick on a mirror, with no reflection at its front, absorbs 4.7 by direct transitions. With only the radiative loss of a perfect absorber with that gap, a film's efficiency would be 8.4%."]}, "run_times": {"this_property": ["HSE06 single point with band energies (10 atoms, 80 k-points, bands at 7 k-points): 2.8 min on 16 vCPUs (Intel Xeon).", "r²SCAN single point with independent-particle optics (10 atoms, 135 k-points, 104 bands, k·p interpolation between the k-points): 66 s on 4 vCPUs (Intel Xeon).", "r²SCAN single point with independent-particle optics (10 atoms, 135 k-points, 1 k-point for the optics, 49 empty bands): 25 s on 4 vCPUs (Intel Xeon).", "Together these used 51 vCPU-minutes."]}}